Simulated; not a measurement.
{"formula": "Rb2Sr2NpS6", "space_group": "C2/m", "property": "Bader charges", "method": {"name": "r²SCAN+rVV10, with Bader's analysis of the density", "program": "our DFT code", "known_error": "In our tests on over 100 crystals, our DFT code's and VASP's mean charges of an element differed by 0.01 e in the median, and by about 0.3 e at most, in perchlorates, where our DFT code's match a calculation with all the electrons."}, "notes": ["A Bader charge is not an oxidation state: in a salt it's usually smaller, and in an alloy it also counts how the atoms share the space.", "Our own script averages the atoms' charges, and gives any maximum of the density on a bond between two like atoms of a non-metal or metalloid to those atoms.", "The values leave out spin–orbit coupling.", "The remaining notes are on the crystal's structure and ground state.", "A partly filled 5f shell has several states in r²SCAN, and a calculation can end in one that is up to 0.1 eV per atom above the lowest, with another gap and another ranking of the magnetic orders.", "The ground state's moments on neptunium are the spins alone, without the orbital moments that spin–orbit coupling brings. The real moments on neptunium, and their order, may be quite different, or they may vanish.", "r²SCAN puts the filled 5f levels of neptunium too high and the empty ones too low, so the real gap may be much wider than r²SCAN's.", "r²SCAN+rVV10 can choose the wrong magnetic order, or give one to a crystal that really has none."], "structure": {"cell": {"a": 7.317, "b": 12.346, "c": 8.027, "beta": 108.35}, "sites": [["Rb", "4g", 0, 0.1771, 0], ["Sr", "4h", 0, 0.3357, 0.5], ["Np", "2c", 0, 0, 0.5], ["S", "4i", 0.2185, 0, 0.3061], ["S", "8j", 0.2126, 0.1469, 0.6933]], "relaxed_in": "r²SCAN+rVV10", "starting_structure": "a calculated one from the Alexandria database"}, "values": {"mean_charges_e": {"Rb": 0.82, "Sr": 1.52, "Np": 2.05, "S": -1.12}, "mean_basin_volumes_Å3": {"Rb": 29.1, "Sr": 19.1, "Np": 17.3, "S": 35.4}}, "ground_state": {"method": "r²SCAN+rVV10", "program": "our DFT code", "energy_above_hull_meV_per_atom": 99, "magnetic_order": "antiferromagnetic"}, "notes_on_the_results": {"notes": ["The basins leave out 5% of the cell, where the density is under 0.001 electrons per bohr³.", "The remaining notes are on the crystal's structure and ground state.", "The spins lie 7.2 Å or more apart and hardly couple, so they would be paramagnetic at all but the lowest temperatures."]}, "run_times": {"this_property": ["Our DFT code, r²SCAN+rVV10 single point with Bader charges (22 atoms, 64 k-points, spin-polarised): 1.9 min on 16 vCPUs (AMD EPYC)."]}}